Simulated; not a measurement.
{"material": "amorphous Si₆₂Al₃₈ oxynitride with 6% N", "family": "silicate glasses and oxynitrides", "design": {"base": "Si", "second": "Al", "second_percent": 38, "third": null, "third_percent": 0, "fourth": null, "fourth_percent": 0, "nitrogen": 6}, "nominal_atomic_percent": {"Al": 13.78, "N": 3.82, "O": 59.91, "Si": 22.49}, "method": "One cell of this glass, which learned potentials quenched from the melt and DFT then relaxed. One cell's values scatter about the glass's. Springs kept the hot anions from pairing. So fast a quench leaves more disorder than a real glass has, and the composition may really crystallise or unmix. VASP then calculated the cells in r²SCAN+rVV10 at one k-point, without spin. A cell counts as relaxed if no force is over 0.15 eV/Å. A learned potential proposes how the ions follow a strain or a field, and directions in which it slides are pinned. That can leave one cell's modulus a fifth too high. The moduli are Voigt's averages, an upper bound. Neighbours are counted within 1.32 times the cation's usual distance to its three nearest anions, and their means are over the cations. The mean bond length averages each kind of bond's median. The formation energy is from the elements' crystals and molecules, whose runs had their own cutoff and k-meshes, with no correction. The electrons' responses are plain r²SCAN's. The spectrum is of independent electrons on a finer mesh, with the empty bands raised by HSE06's shift. Tauc's line is fitted where α is 30,000 to 200,000 per cm, and no gap is given where it ends well below the cells' lowest transitions. The index is at 633 nm, from ε∞ in a finite field, with that spectrum's dispersion.", "check_against_measurements": {"summary": "Against measurements on dense films and bulk glasses of oxides and oxynitrides, this method's mean error, and its root-mean-square error in a change, were: density 1% low and 5% (45 cases); Young's modulus 18% low and 21% (29 cases); index 1% high and 3% (34 cases); dielectric constant κ 3% low and 37% (76 cases); Tauc gap 13% low and 23% (31 cases, and 1 with no value). Over amorphous materials of all sorts, they were 1% high and 2% for 50 bond lengths, and 1% high and 13% for 53 coordination numbers. No formation energy or thermal conductivity was compared.", "properties": {"density": {"bar": "met", "least_change_taken_as_resolved": "12%"}, "Young's modulus": {"bar": "missed, with an error in a change of 21% (23% among films), against a bar of 11% and 64% for predicting no change", "least_change_taken_as_resolved": "26%"}, "refractive index": {"bar": "missed, with an error in a change of 4.1% among films, against a bar of 3.5% and 19% for predicting no change", "least_change_taken_as_resolved": "7%"}, "dielectric constant κ": {"bar": "missed, with an error in a change of 37% (45% among films), against a bar of 15% and 90% for predicting no change", "least_change_taken_as_resolved": "57%"}, "Tauc gap": {"bar": "missed, with an error in a change of 23%, against a bar of 9% and 39% for predicting no change", "least_change_taken_as_resolved": "26%"}, "mean bond length": {"bar": "missed, with an error in a change of 2.7% among films, against a bar of 2% and 22% for predicting no change", "least_change_taken_as_resolved": "4%"}, "mean coordination number": {"bar": "missed, with an error in a change of 13% (15% among films), against a bar of 10% and 69% for predicting no change", "least_change_taken_as_resolved": "17%"}}}, "atoms_in_the_cell": {"Al": 14, "N": 4, "O": 61, "Si": 23}, "density_g_per_cm3": 2.324, "youngs_modulus_gpa": 79.519, "mean_coordination": 4.054, "mean_bond_length_angstrom": 1.684, "formation_energy_ev_per_atom": -2.853, "bulk_modulus_gpa": 56.598, "shear_modulus_gpa": 31.41, "failures": [], "structure_from_the_learned_potential": {"cubic_cell_side_angstrom": 11.455, "positions_angstrom": {"Al": [[8.518, 6.213, 2.799], [7.25, 3.865, 3.384], [11.353, 9.443, 3.438], [6.354, 1.496, 3.532], [1.736, 6.392, 7.362], [2.277, 1.411, 1.97], [4.067, 4.076, 3.283], [3.421, 2.422, 11.246], [3.026, 10.779, 10.87], [1.124, 3.732, 3.175], [5.972, 10.037, 3.055], [1.297, 7.384, 10.624], [4.93, 0.675, 9.456], [10.613, 1.499, 7.042]], "N": [[5.988, 0.898, 10.964], [0.604, 10.314, 5.023], [4.746, 6.326, 9.872], [6.139, 0.168, 2.265]], "O": [[4.644, 10.516, 6.687], [6.659, 4.858, 11.009], [0.16, 7.817, 3.753], [1.811, 2.53, 0.502], [10.898, 9.481, 7.029], [4.267, 3.78, 10.783], [5.769, 4.116, 8.654], [10.78, 1.889, 11.319], [2.908, 0.412, 5.309], [2.841, 7.856, 2.861], [2.15, 9.945, 7.416], [6.054, 6.02, 6.249], [1.888, 6.711, 0.655], [8.635, 5.568, 6.785], [10.306, 3.397, 6.674], [7.642, 2.542, 9.635], [7.885, 2.709, 0.641], [8.363, 7.919, 2.943], [7.152, 9.904, 4.313], [4.24, 8.304, 7.968], [9.707, 9.597, 4.487], [9.768, 4.674, 8.901], [11.047, 10.849, 10.724], [4.281, 9.965, 4.101], [8.715, 0.493, 10.73], [3.752, 5.435, 2.209], [7.84, 3.183, 7.309], [11.406, 9.817, 1.765], [10.945, 5.655, 5.115], [2.181, 7.005, 9.024], [11.162, 6.701, 10.202], [1.809, 11.389, 0.723], [8.047, 7.723, 5.537], [7.706, 5.425, 4.284], [0.631, 1.249, 6.15], [10.489, 1.21, 8.752], [5.471, 8.378, 2.698], [9.646, 0.286, 6.183], [3.312, 1.069, 10.145], [1.59, 9.246, 10.943], [7.843, 2.346, 3.842], [3.966, 1.473, 1.258], [1.306, 5.604, 3.065], [4.275, 7.46, 5.019], [0.752, 3.473, 4.822], [0.909, 4.922, 7.164], [10.176, 5.873, 2.648], [4.039, 10.502, 9.239], [9.253, 5.051, 11.369], [5.457, 0.806, 4.86], [3.544, 6.058, 7.177], [0.207, 4.259, 10.78], [4.056, 4.799, 4.897], [1.264, 0.844, 3.337], [4.348, 10.466, 0.496], [7.698, 4.893, 1.941], [2.693, 2.999, 2.939], [11.424, 3.392, 1.944], [5.602, 3.243, 3.144], [1.332, 7.721, 6.347], [5.705, 1.515, 8.148]], "Si": [[11.323, 6.283, 3.654], [4.363, 11.212, 5.26], [0.617, 10.306, 0.394], [10.39, 10.418, 5.785], [7.53, 1.584, 10.932], [10.463, 5.246, 10.289], [9.068, 4.213, 7.53], [8.225, 8.76, 4.296], [1.357, 0.504, 4.922], [0.261, 3.062, 0.407], [4.494, 6.034, 5.776], [0.997, 9.264, 6.5], [10.259, 0.758, 10.289], [3.74, 9.806, 7.802], [7.887, 4.321, 0.39], [6.65, 2.796, 8.386], [7.576, 6.19, 5.755], [0.073, 4.363, 5.926], [2.522, 6.435, 2.084], [3.879, 6.915, 8.699], [5.306, 4.807, 10.092], [4.186, 8.308, 3.646], [5.193, 0.332, 0.915]]}}, "structure_relaxed_by_dft": {"cubic_cell_side_angstrom": 11.368, "positions_angstrom": {"Al": [[8.45, 6.212, 2.749], [7.239, 3.857, 3.39], [11.257, 9.383, 3.422], [6.378, 1.487, 3.492], [1.711, 6.325, 7.33], [2.263, 1.37, 1.959], [4.071, 4.026, 3.243], [3.383, 2.383, 11.149], [3.012, 10.639, 10.798], [1.137, 3.692, 3.167], [5.936, 9.96, 3.01], [1.285, 7.322, 10.533], [4.858, 0.662, 9.344], [10.492, 1.5, 6.991]], "N": [[5.912, 0.896, 10.842], [0.603, 10.237, 5.008], [4.746, 6.342, 9.837], [6.167, 0.17, 2.216]], "O": [[4.64, 10.433, 6.62], [6.578, 4.784, 10.948], [0.186, 7.771, 3.762], [1.786, 2.488, 0.508], [10.809, 9.398, 7.011], [4.178, 3.76, 10.654], [5.711, 4.125, 8.568], [10.665, 1.862, 11.265], [2.895, 0.448, 5.292], [2.809, 7.82, 2.805], [2.144, 9.863, 7.373], [6.009, 6.002, 6.22], [1.85, 6.625, 0.638], [8.585, 5.564, 6.764], [10.197, 3.357, 6.601], [7.576, 2.513, 9.515], [7.831, 2.66, 0.627], [8.281, 7.911, 2.91], [7.07, 9.877, 4.314], [4.236, 8.212, 7.851], [9.634, 9.545, 4.455], [9.687, 4.594, 8.839], [10.981, 10.753, 10.61], [4.232, 9.917, 4.042], [8.627, 0.45, 10.625], [3.759, 5.396, 2.184], [7.738, 3.17, 7.192], [11.277, 9.718, 1.744], [10.83, 5.577, 5.047], [2.172, 6.964, 8.962], [11.062, 6.665, 10.097], [1.804, 11.275, 0.746], [7.992, 7.712, 5.521], [7.672, 5.423, 4.26], [0.603, 1.24, 6.132], [10.399, 1.227, 8.692], [5.455, 8.291, 2.7], [9.52, 0.285, 6.157], [3.253, 1.019, 10.066], [1.598, 9.161, 10.856], [7.86, 2.345, 3.834], [3.943, 1.442, 1.249], [1.318, 5.555, 3.052], [4.194, 7.406, 4.993], [0.805, 3.434, 4.817], [0.857, 4.874, 7.153], [10.108, 5.886, 2.572], [4.036, 10.378, 9.176], [9.174, 5.019, 11.283], [5.437, 0.838, 4.802], [3.511, 5.969, 7.143], [0.215, 4.222, 10.696], [4.046, 4.738, 4.855], [1.238, 0.838, 3.319], [4.332, 10.342, 0.524], [7.646, 4.86, 1.937], [2.697, 2.959, 2.915], [11.322, 3.375, 1.958], [5.61, 3.211, 3.106], [1.328, 7.638, 6.295], [5.601, 1.521, 8.037]], "Si": [[11.242, 6.247, 3.614], [4.347, 11.158, 5.208], [0.607, 10.213, 0.393], [10.299, 10.345, 5.773], [7.457, 1.557, 10.818], [10.379, 5.203, 10.202], [8.977, 4.177, 7.466], [8.15, 8.739, 4.273], [1.343, 0.513, 4.907], [0.245, 3.034, 0.422], [4.454, 5.981, 5.741], [0.99, 9.179, 6.459], [10.17, 0.743, 10.211], [3.738, 9.713, 7.728], [7.822, 4.274, 0.397], [6.562, 2.79, 8.282], [7.53, 6.18, 5.731], [0.062, 4.314, 5.887], [2.514, 6.379, 2.058], [3.864, 6.854, 8.635], [5.242, 4.795, 10.017], [4.144, 8.252, 3.616], [5.174, 0.315, 0.899]]}}, "run_times": ["melt and quench on the learned potential PET-MAD-S 1.6 (with VASP's single points, to correct its pressure), 6 runs (102 atoms): 4,961 to 6,926 s each on 4 vCPUs (AMD EPYC).", "r²SCAN+rVV10 relaxation in VASP, 6 runs (102 atoms): 308 to 560 s each on 16 vCPUs (AMD EPYC).", "r²SCAN response to a field in VASP, 4 runs (102 atoms): 523 to 1,466 s each on 16 vCPUs (AMD EPYC, Intel Xeon).", "r²SCAN response to a field in VASP (again, by damped steps, as the Born charges had missed their sum rule), 4 runs (102 atoms): 1,417 to 3,147 s each on 16 vCPUs (AMD EPYC).", "r²SCAN+rVV10 force constants in VASP, 4 runs (102 atoms): 395 to 1,579 s each on 16 vCPUs (AMD EPYC, Intel Xeon).", "r²SCAN+rVV10 elastic constants in VASP, 6 runs (102 atoms): 931 to 1,757 s each on 16 vCPUs (AMD EPYC, Intel Xeon).", "HSE06 levels in VASP, 4 runs (102 atoms): 133 to 199 s each on 16 vCPUs (AMD EPYC).", "r²SCAN optical spectrum in VASP, 4 runs (102 atoms): 485 to 870 s each on 16 vCPUs (AMD EPYC)."]}